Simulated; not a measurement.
{"formula": "Dy", "space_group": "P6_3/mmc", "property": "the elastic constants, and the bulk, shear and Young's moduli", "method": {"name": "small strains, starting from the crystal as relaxed in PBE", "program": "our DFT code", "run_in": "PBE", "as_run": ["Our DFT code strained the relaxed crystal, in PBE."], "in_general": "The cell is strained slightly along each independent direction, its atoms are relaxed, and the elastic constants are read from the stresses, in the ground state's own method and magnetic order. The moduli are Hill's means for a dense polycrystal at 0 K. They say how a perfect crystal gives at first, and nothing of when it yields or breaks. Our DFT code, VASP or ABINIT gives the forces and stresses, and our own scripts fit the constants to them. Outside our DFT code they also relax the atoms, and they correct VASP's stress for its cutoff.", "caveats": ["Our PAW files hold the 4f electrons of Dy in the core, as those of a trivalent ion, so its 4f moments and levels are left out unless a method treats that shell by name."]}, "notes": ["Our DFT code strained the relaxed crystal, in PBE."], "structure": {"cell": {"a": 3.619, "c": 5.631}, "sites": [["Dy", "2c", "1/3", "2/3", 0.25]], "relaxed_in": "PBE", "starting_structure": "a measured one from the Crystallography Open Database"}, "values": {"bulk_modulus_in_GPa": 40, "shear_modulus_in_GPa": 25, "Young's_modulus_in_GPa": 63}, "notes_on_the_results": {"notes": ["Elastic constants in GPa (atoms relaxed under strains of about 2%, x along a and y in the plane of a and b): C₁₁ = 70.7, C₁₂ = 20.1, C₁₃ = 24.9, C₃₃ = 83.1, C₄₄ = 25.3.", "A polycrystal, by Hill's mean: bulk modulus 40.3 GPa, shear modulus 25.4 GPa, Young's modulus 63.0 GPa, Poisson's ratio 0.24."]}, "run_times": {"this_calculation": ["Our DFT code, PBE relaxation in a fixed cell for the elastic constants, 2 runs (2 atoms, 7,935 k-points, 1 step): 3 s each on 4 vCPUs (AMD EPYC).", "Our DFT code, PBE relaxation in a fixed cell for the elastic constants, 2 runs (2 atoms, 7,935 k-points, 3 steps): 21 to 24 s each on 16 vCPUs (Intel Xeon).", "Together these used 12 vCPU-minutes."]}}